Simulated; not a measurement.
{"formula": "Mn3Ti5O16", "space_group": "Cm", "property": "refractive index and optical absorption", "method": {"name": "r²SCAN+U by independent particles, moved to HSE06's gap, without excitons, local fields, phonons or spin–orbit coupling", "program": "dft", "known_error": "We have no test on magnets, and in our tests on 54 other crystals with direct gaps over 1.2 eV, it missed the refractive index measured below the gap by 3% on average."}, "notes": ["In a magnet one shift for all transitions is crude, and those within an ion's own shell, which colour many such crystals, are missing.", "The onsets share the error of HSE06's gap. In our tests on 44 magnetic insulators of 3d metals, HSE06 missed the measured gap, mostly an edge of absorption, by 0.7 eV on average, and was usually too wide.", "The remaining notes are on the crystal's structure and ground state.", "In our tests on oxides, the gap in r²SCAN with a U missed measured ones by 0.5 eV on average, and was about as often too wide as too narrow.", "r²SCAN+U can choose the wrong magnetic order, or give one to a crystal that really has none."], "values": {"refractive_index_at_long_wavelengths": 2.36, "electronic_permittivity": 5.58, "refractive_index_at_589_nm": 2.48, "refractive_index_at_589_nm_by_polarisation": {"at 6° from c": 2.37, "nearly perpendicular to the bc plane": 2.52, "along b": 2.53}, "birefringence_at_long_wavelengths": 0.141, "birefringence_at_589_nm": 0.158, "abbe_number": 16, "onset_of_direct_absorption_at_1_per_μm_eV": 3.57, "onset_above_band_gap_eV": 0.13, "onset_of_direct_absorption_at_10_per_μm_eV": 3.81, "direct_absorption_at_589_nm_per_μm": 0, "efficiency_of_an_ideal_solar_cell_0.5_μm_thick_by_direct_absorption_percent": 1.0}, "structure": {"cell": {"a": 10.044, "b": 5.808, "c": 8.956, "beta": 91.37}, "sites": [["Mn", "2a", 0, 0, 0], ["Mn", "4b", 0.0871, 0.2544, 0.4991], ["Ti", "2a", 0.3359, 0, 0.4962], ["Ti", "2a", 0.5055, 0, 0.2184], ["Ti", "2a", 0.8454, 0, 0.7156], ["Ti", "4b", 0.251, 0.2527, 0.9958], ["O", "2a", 0.0077, 0, 0.607], ["O", "2a", 0.1642, 0, 0.8951], ["O", "2a", 0.1657, 0, 0.3959], ["O", "2a", 0.3425, 0, 0.1086], ["O", "2a", 0.5119, 0, 0.6078], ["O", "2a", 0.6508, 0, 0.3808], ["O", "2a", 0.6938, 0, 0.8688], ["O", "2a", 0.8421, 0, 0.1095], ["O", "4b", 0.0878, 0.2524, 0.1098], ["O", "4b", 0.2578, 0.2523, 0.6092], ["O", "4b", 0.4139, 0.2863, 0.8747], ["O", "4b", 0.4363, 0.2189, 0.3736]], "relaxed_in": "r²SCAN+U (U = 1.7 eV on Mn and 1.4 eV on Ti)", "starting_structure": "a calculated one from the Alexandria database"}, "ground_state": {"method": "r²SCAN+U", "program": "dft", "energy_above_hull_meV_per_atom": 97, "magnetic_order": "antiferromagnetic"}, "notes_on_the_results": {"notes": ["Every transition is moved up by 1.14 eV, which makes the least direct gap 3.53 eV, as in HSE06. The band gap in HSE06 is 3.44 eV, and without phonons nothing is absorbed between the two.", "The transition across r²SCAN+U's least direct gap is forbidden or nearly so: its Kane energy 2|p|²/m is under 0.01 eV. The first transition at that point whose mean Kane energy is 1 eV or more lies 1.46 eV higher.", "Some polarisation reaches 1 per μm at 3.54 eV, and at 3.64 eV all of them do, a spread of 0.10 eV. The first polarisation lies at 4° from c and the last perpendicular to the bc plane, 89° apart.", "Up to 11 eV, the mean ε₂, smoothed by 0.1 eV, has peaks of 9.4 at 5.4 eV and 7.0 at 8.5 eV."]}, "run_times": {"this_property": ["HSE06 single point with band energies (48 atoms, 16 k-points, bands at 4 k-points, spin-polarised): 1.7 min on 32 vCPUs (AMD EPYC).", "r²SCAN+U single point with independent-particle optics (48 atoms, 96 k-points, 48-point k-mesh for the optics, 403 bands, k·p interpolation between the k-points, spin-polarised): 6.1 min on 16 vCPUs (AMD EPYC).", "r²SCAN+U single point with independent-particle optics (48 atoms, 96 k-points, 1 k-point for the optics, 144 empty bands, spin-polarised): 6.4 min on 16 vCPUs (AMD EPYC).", "Together these used 4.3 vCPU-hours."]}}